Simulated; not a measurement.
{"formula": "RbLiPaBr6", "space_group": "P-31c", "property": "orbital make-up of the electronic states", "method": {"name": "r²SCAN+rVV10, with Löwdin's projections of the states", "program": "our DFT code", "known_error": "In our tests on 61 crystals, our DFT code and VASP agreed within 0.05 eV on a centre and 1 point on a share nine times in ten, but another choice of orbitals often changes a share by 10 to 60% of itself, and typically moves a centre by 0.1 eV, or by 0.3 for an early metal's d and 0.7 for a metal's p."}, "notes": ["Our DFT code projects the states on free atoms' orbitals, made orthogonal by Löwdin's method, and our own script averages over energy, so counts and shares are approximate.", "A shell's centre is the mean energy of the middle 80% of its filled states, over all its element's atoms, and its marks are the means around their 10% and 90% points. Its count includes its share of the bonds, so a formally empty shell has one too.", "Energies are from the valence-band top, and states are counted down to −12 eV, or −17 for Rb 4p, Pa 6d and Br 4p. A shell may have gaps between its marks, so its centre is a mean and needn't be a level. Weight in a distant band can pull a mark far out, and the centre too.", "In reality the 5f states of Pa are much changed by spin–orbit coupling and by correlation, which are left out, so their figures are only a rough guide.", "The shares of the highest filled and the lowest empty state are means over any states that are degenerate with them. Those within 0.3 eV can differ, since a flatter band nearby can outweigh that state.", "The rest of the states lies in shells that aren't named, such as most elements' outer s, or in no orbital, as between the atoms. Most metals' empty p shells aren't projected on, so their neighbours' counts and shares take in part of that weight.", "The d shell of Pa is wide enough to take in part of the neighbours' states, so its weight in the filled states can be too high.", "These states are calculated without spin–orbit coupling, which would split Br 4p and Rb 4p.", "The remaining notes are on the crystal's structure and ground state.", "Few compounds of Pa have been made, so a missing competing phase is likelier than usual.", "A partly filled 5f shell has several states in r²SCAN, and a calculation can end in one that is up to 0.1 eV per atom above the lowest, with another gap and another ranking of the magnetic orders.", "r²SCAN puts the filled 5f levels of protactinium too high and the empty ones too low, so the real gap may be much wider than r²SCAN's, as it was by 1.5 to 2 eV in our tests of three dioxides.", "With spin–orbit coupling a gap in r²SCAN+rVV10 is usually too narrow, so it needn't be nearer the real one than the gap without.", "r²SCAN+rVV10 can choose the wrong magnetic order, or give one to a crystal that really has none."], "caution": "The crystal's structure or ground state is in some doubt; see the notes after the results.", "structure": {"cell": {"a": 7.138, "c": 14.822}, "sites": [["Rb", "2b", 0, 0, 0], ["Li", "2c", "1/3", "2/3", 0.25], ["Pa", "2d", "2/3", "1/3", 0.25], ["Br", "12i", 0.0061, 0.3712, 0.1415]], "relaxed_in": "r²SCAN+rVV10", "starting_structure": "a calculated one from the Alexandria database"}, "values": {"filled_shells": {"Rb 4p": {"electrons_per_atom": 6.0, "centre_eV": -11.15, "lower_mark_eV": -11.2, "upper_mark_eV": -11.1}, "Pa 6d": {"electrons_per_atom": 2.2, "centre_eV": null, "lower_mark_eV": null, "upper_mark_eV": -3.3}, "Pa 5f": {"electrons_per_atom": 1.8, "centre_eV": -1.3, "lower_mark_eV": -3.3, "upper_mark_eV": 0.0}, "Br 4p": {"electrons_per_atom": 5.4, "centre_eV": -3.35, "lower_mark_eV": -4.4, "upper_mark_eV": -2.6}}, "shares_within_0.3_eV_of_the_valence_band_top_percent": {"Pa 5f": 99}, "shares_within_0.3_eV_of_the_conduction_band_bottom_percent": {"Pa 5f": 87, "Br 4p": 11, "the rest": 3}, "shares_of_the_highest_filled_state_percent": {"Pa 5f": 99, "Br 4p": 1}, "shares_of_the_lowest_empty_state_percent": {"Pa 5f": 88, "Br 4p": 8, "the rest": 4}, "other_spins_edge_below_the_valence_band_top_eV": 2.44, "other_spins_edge_above_the_conduction_band_bottom_eV": 0.41, "top_and_bottom_have_opposite_spins": false}, "ground_state": {"method": "r²SCAN+rVV10", "program": "our DFT code", "energy_above_hull_meV_per_atom": 28, "magnetic_order": "ferromagnetic", "kind_of_order_is_decided_in_this_method": false}, "notes_on_the_results": {"notes": ["Part of Pa 6d lies far down, among the s bands, which pull its lower mark down to −15.6 eV, and can pull its centre too, which comes out at −5.69 eV, so neither is given as a value.", "The highest energy at which Rb 4p holds most of the states is −11.09 eV, and the next band begins 6.40 eV above that.", "The remaining notes are on the crystal's structure and ground state.", "The ground state's moments on protactinium are the spins alone, without the orbital moments that spin–orbit coupling brings. The real moments on protactinium, and their order, may be quite different, or they may vanish.", "The magnetic order is undecided, since the lowest states are too close to rank with confidence. The spins lie 7.1 Å or more apart and hardly couple, so they would be paramagnetic at all but the lowest temperatures."]}, "run_times": {"this_property": ["Our DFT code, r²SCAN+rVV10 single point with density of states (18 atoms, 48 k-points, 324-point k-mesh for the density of states, spin-polarised): 52 s on 16 vCPUs (AMD EPYC)."]}}